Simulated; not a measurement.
{"series": "Core levels after adsorption of the monoaminosilanes on bare amorphous InGaZnO₄", "what_changes": "the amino group", "about": "These values are gathered from the members' own records, and the series may have further members that aren't given here. A pair of members is compared in the methods that have both. The methods disagree on it if two put it in opposite orders, each by more than any stated margin, and it's otherwise too close to tell if one is within that margin. Signs are counted likewise. A percentage is null where the mean size is within the margin. Agreement between methods doesn't show that they're right.", "quantities": [{"quantity": "Si 2p3/2 binding energy from the clean face's vacuum level, in eV", "methods_and_checks": ["Plane-wave PAW DFT in VASP 6.6.1, as the difference of total energies with and without a core hole, corrected on a surface for the hole's periodic images. Each functional takes the same structure, which r²SCAN+rVV10 in our DFT code relaxed, mostly from a learned potential's proposal. Each element's binding energies are tied to one measured line, so the functionals' agreement on their size shows little, and it's their changes between members that test them. The runs have a frozen core, and on our test molecules r²SCAN's 2p shifts of Al, Si, P and S were on average 6 to 7% larger than all-electron PySCF's, by up to 0.6 eV, and some metals' were off by as large a share or more. A small shift whose initial- and final-state parts nearly cancel can be off by a larger one. A member with unlike atoms of an element gives the sort that its note names. Unless the quantity names an element, that atom can be of another element from one member to the next, as the one that binds comes first. Outside metals each face has its own zero, its vacuum level, so a change of binding energy between faces includes that of their potentials, and spectra wouldn't show it as it stands. Members can differ in their site and coverage, and their own records have the known errors."], "members": [{"member": "SiH3(NMe2)", "note": "2p3/2 of Si in SiH3(NMe2), bonded to 3 H and N, and to O of the surface; its sort is unchecked against measurements", "r²SCAN": 106.73, "HSE06": 106.84, "PBEsol": 106.58}, {"member": "SiH3(NiPr2)", "note": "2p3/2 of Si in SiH3(NiPr2), bonded to 3 H and N, and to O of the surface; its own record has a doubt; its sort is unchecked against measurements", "r²SCAN": 107.27, "HSE06": 107.38, "PBEsol": 107.11}, {"member": "SiH3(NSi2H6)", "note": "2p3/2 of Si in SiH3(NSi2H6), bonded to 3 H and N, and to O of the surface; its sort is unchecked against measurements", "r²SCAN": 106.8, "HSE06": 106.92, "PBEsol": 106.61}], "agreement": {"margin": 0.1, "all methods": {"on_each_member's_sign": {"agree": 3, "disagree": 0}, "on_each_pair's_order": {"agree": 2, "disagree": 0, "too_close_to_tell": 1}}, "HSE06 against r²SCAN": {"on_each_member's_sign": {"agree": 3, "disagree": 0}, "on_each_pair's_order": {"agree": 2, "disagree": 0, "too_close_to_tell": 1}, "mean_difference": 0.113, "mean_absolute_difference_as_percent_of_the_mean_size": 0.1, "mean_absolute_difference_in_changes_between_members_as_percent_of_their_mean_size": 1.9}, "PBEsol against r²SCAN": {"on_each_member's_sign": {"agree": 3, "disagree": 0}, "on_each_pair's_order": {"agree": 2, "disagree": 0, "too_close_to_tell": 1}, "mean_difference": -0.167, "mean_absolute_difference_as_percent_of_the_mean_size": 0.2, "mean_absolute_difference_in_changes_between_members_as_percent_of_their_mean_size": 7.4}}}, {"quantity": "shift of the named atom's line from the free molecule's, in eV", "methods_and_checks": ["Plane-wave PAW DFT in VASP 6.6.1, as the difference of total energies with and without a core hole, corrected on a surface for the hole's periodic images. Each functional takes the same structure, which r²SCAN+rVV10 in our DFT code relaxed, mostly from a learned potential's proposal. Each element's binding energies are tied to one measured line, so the functionals' agreement on their size shows little, and it's their changes between members that test them. The runs have a frozen core, and on our test molecules r²SCAN's 2p shifts of Al, Si, P and S were on average 6 to 7% larger than all-electron PySCF's, by up to 0.6 eV, and some metals' were off by as large a share or more. A small shift whose initial- and final-state parts nearly cancel can be off by a larger one. A member with unlike atoms of an element gives the sort that its note names. Unless the quantity names an element, that atom can be of another element from one member to the next, as the one that binds comes first. Outside metals each face has its own zero, its vacuum level, so a change of binding energy between faces includes that of their potentials, and spectra wouldn't show it as it stands. Members can differ in their site and coverage, and their own records have the known errors."], "members": [{"member": "SiH3(NMe2)", "note": "2p3/2 of Si in SiH3(NMe2), bonded to 3 H and N, and to O of the surface; counted from free SiH3(NMe2)'s Si bonded to 3 H and N; its sort is unchecked against measurements", "r²SCAN": 0.02, "HSE06": 0.11, "PBEsol": -0.1}, {"member": "SiH3(NiPr2)", "note": "2p3/2 of Si in SiH3(NiPr2), bonded to 3 H and N, and to O of the surface; counted from free SiH3(NiPr2)'s Si bonded to 3 H and N; its own record has a doubt; its sort is unchecked against measurements", "r²SCAN": 0.86, "HSE06": 0.94, "PBEsol": 0.73}, {"member": "SiH3(NSi2H6)", "note": "2p3/2 of Si in SiH3(NSi2H6), bonded to 3 H and N, and to O of the surface; counted from free SiH3(NSi2H6)'s Si bonded to 3 H and N; its sort is unchecked against measurements", "r²SCAN": -0.36, "HSE06": -0.24, "PBEsol": -0.49}], "agreement": {"margin": 0.1, "all methods": {"on_each_member's_sign": {"agree": 2, "disagree": 0, "too_close_to_tell": 1}, "on_each_pair's_order": {"agree": 3, "disagree": 0}}, "HSE06 against r²SCAN": {"on_each_member's_sign": {"agree": 2, "disagree": 0, "too_close_to_tell": 1}, "on_each_pair's_order": {"agree": 3, "disagree": 0}, "mean_difference": 0.0967, "mean_absolute_difference_as_percent_of_the_mean_size": 23.4, "mean_absolute_difference_in_changes_between_members_as_percent_of_their_mean_size": 3.3}, "PBEsol against r²SCAN": {"on_each_member's_sign": {"agree": 2, "disagree": 0, "too_close_to_tell": 1}, "on_each_pair's_order": {"agree": 3, "disagree": 0}, "mean_difference": -0.127, "mean_absolute_difference_as_percent_of_the_mean_size": 30.6, "mean_absolute_difference_in_changes_between_members_as_percent_of_their_mean_size": 0.8}}}, {"quantity": "N 1s binding energy from the clean face's vacuum level, in eV", "methods_and_checks": ["Plane-wave PAW DFT in VASP 6.6.1, as the difference of total energies with and without a core hole, corrected on a surface for the hole's periodic images. Each functional takes the same structure, which r²SCAN+rVV10 in our DFT code relaxed, mostly from a learned potential's proposal. Each element's binding energies are tied to one measured line, so the functionals' agreement on their size shows little, and it's their changes between members that test them. The runs have a frozen core, and on our test molecules r²SCAN's 2p shifts of Al, Si, P and S were on average 6 to 7% larger than all-electron PySCF's, by up to 0.6 eV, and some metals' were off by as large a share or more. A small shift whose initial- and final-state parts nearly cancel can be off by a larger one. A member with unlike atoms of an element gives the sort that its note names. Unless the quantity names an element, that atom can be of another element from one member to the next, as the one that binds comes first. Outside metals each face has its own zero, its vacuum level, so a change of binding energy between faces includes that of their potentials, and spectra wouldn't show it as it stands. Members can differ in their site and coverage, and their own records have the known errors."], "members": [{"member": "SiH3(NMe2)", "note": "1s of N in SiH3(NMe2), bonded to 2 C and Si, and to Zn of the surface; its sort is unchecked against measurements", "r²SCAN": 404.51, "HSE06": 404.61, "PBEsol": 404.65}, {"member": "SiH3(NiPr2)", "note": "1s of N in SiH3(NiPr2), bonded to 2 C and Si, and to In of the surface; its own record has a doubt; its sort is unchecked against measurements", "r²SCAN": 404.62, "HSE06": 404.76, "PBEsol": 404.74}, {"member": "SiH3(NSi2H6)", "note": "1s of N in SiH3(NSi2H6), bonded to 3 Si, and to Zn of the surface; its sort is unchecked against measurements", "r²SCAN": 403.57, "HSE06": 403.66, "PBEsol": 403.66}], "agreement": {"margin": 0.1, "all methods": {"on_each_member's_sign": {"agree": 3, "disagree": 0}, "on_each_pair's_order": {"agree": 2, "disagree": 0, "too_close_to_tell": 1}}, "HSE06 against r²SCAN": {"on_each_member's_sign": {"agree": 3, "disagree": 0}, "on_each_pair's_order": {"agree": 3, "disagree": 0}, "mean_difference": 0.11, "mean_absolute_difference_as_percent_of_the_mean_size": 0.0, "mean_absolute_difference_in_changes_between_members_as_percent_of_their_mean_size": 4.8}, "PBEsol against r²SCAN": {"on_each_member's_sign": {"agree": 3, "disagree": 0}, "on_each_pair's_order": {"agree": 2, "disagree": 0, "too_close_to_tell": 1}, "mean_difference": 0.117, "mean_absolute_difference_as_percent_of_the_mean_size": 0.0, "mean_absolute_difference_in_changes_between_members_as_percent_of_their_mean_size": 4.8}}}, {"quantity": "C 1s binding energy from the clean face's vacuum level, in eV", "methods_and_checks": ["Plane-wave PAW DFT in VASP 6.6.1, as the difference of total energies with and without a core hole, corrected on a surface for the hole's periodic images. Each functional takes the same structure, which r²SCAN+rVV10 in our DFT code relaxed, mostly from a learned potential's proposal. Each element's binding energies are tied to one measured line, so the functionals' agreement on their size shows little, and it's their changes between members that test them. The runs have a frozen core, and on our test molecules r²SCAN's 2p shifts of Al, Si, P and S were on average 6 to 7% larger than all-electron PySCF's, by up to 0.6 eV, and some metals' were off by as large a share or more. A small shift whose initial- and final-state parts nearly cancel can be off by a larger one. A member with unlike atoms of an element gives the sort that its note names. Unless the quantity names an element, that atom can be of another element from one member to the next, as the one that binds comes first. Outside metals each face has its own zero, its vacuum level, so a change of binding energy between faces includes that of their potentials, and spectra wouldn't show it as it stands. Members can differ in their site and coverage, and their own records have the known errors."], "members": [{"member": "SiH3(NMe2)", "note": "1s of C in SiH3(NMe2), bonded to 3 H and N; its sort is unchecked against measurements", "r²SCAN": 291.16, "HSE06": 291.22, "PBEsol": 291.1}, {"member": "SiH3(NiPr2)", "note": "1s of C in SiH3(NiPr2), bonded to H, N and 2 C; its own record has a doubt; its sort is unchecked against measurements", "r²SCAN": 292.05, "HSE06": 292.16, "PBEsol": 292.04}], "agreement": {"margin": 0.1, "all methods": {"on_each_member's_sign": {"agree": 2, "disagree": 0}, "on_each_pair's_order": {"agree": 1, "disagree": 0}}, "HSE06 against r²SCAN": {"on_each_member's_sign": {"agree": 2, "disagree": 0}, "on_each_pair's_order": {"agree": 1, "disagree": 0}, "mean_difference": 0.085, "mean_absolute_difference_as_percent_of_the_mean_size": 0.0, "mean_absolute_difference_in_changes_between_members_as_percent_of_their_mean_size": 5.6}, "PBEsol against r²SCAN": {"on_each_member's_sign": {"agree": 2, "disagree": 0}, "on_each_pair's_order": {"agree": 1, "disagree": 0}, "mean_difference": -0.035, "mean_absolute_difference_as_percent_of_the_mean_size": 0.0, "mean_absolute_difference_in_changes_between_members_as_percent_of_their_mean_size": 5.6}}}, {"quantity": "shift from the substrate's own line, of a surface atom that the species has changed, in eV", "methods_and_checks": ["Plane-wave PAW DFT in VASP 6.6.1, as the difference of total energies with and without a core hole, corrected on a surface for the hole's periodic images. Each functional takes the same structure, which r²SCAN+rVV10 in our DFT code relaxed, mostly from a learned potential's proposal. Each element's binding energies are tied to one measured line, so the functionals' agreement on their size shows little, and it's their changes between members that test them. The runs have a frozen core, and on our test molecules r²SCAN's 2p shifts of Al, Si, P and S were on average 6 to 7% larger than all-electron PySCF's, by up to 0.6 eV, and some metals' were off by as large a share or more. A small shift whose initial- and final-state parts nearly cancel can be off by a larger one. A member with unlike atoms of an element gives the sort that its note names. Unless the quantity names an element, that atom can be of another element from one member to the next, as the one that binds comes first. Outside metals each face has its own zero, its vacuum level, so a change of binding energy between faces includes that of their potentials, and spectra wouldn't show it as it stands. Members can differ in their site and coverage, and their own records have the known errors."], "members": [{"member": "SiH3(NMe2)", "note": "2p3/2 of surface Zn bonded to 3 O, and to N of the species; its sort is unchecked against measurements", "r²SCAN": 0.16, "HSE06": 0.14, "PBEsol": 0.19}, {"member": "SiH3(NiPr2)", "note": "3d5/2 of surface In bonded to 3 O, and to N of the species; its own record has a doubt; its sort is unchecked against measurements", "r²SCAN": 0.62, "HSE06": 0.62, "PBEsol": 0.62}, {"member": "SiH3(NSi2H6)", "note": "2p3/2 of surface Zn bonded to 3 O, and to N of the species; its sort is unchecked against measurements", "r²SCAN": 0.28, "HSE06": 0.26, "PBEsol": 0.28}], "agreement": {"margin": 0.1, "all methods": {"on_each_member's_sign": {"agree": 3, "disagree": 0}, "on_each_pair's_order": {"agree": 2, "disagree": 0, "too_close_to_tell": 1}}, "HSE06 against r²SCAN": {"on_each_member's_sign": {"agree": 3, "disagree": 0}, "on_each_pair's_order": {"agree": 3, "disagree": 0}, "mean_difference": -0.0133, "mean_absolute_difference_as_percent_of_the_mean_size": 3.8, "mean_absolute_difference_in_changes_between_members_as_percent_of_their_mean_size": 4.3}, "PBEsol against r²SCAN": {"on_each_member's_sign": {"agree": 3, "disagree": 0}, "on_each_pair's_order": {"agree": 2, "disagree": 0, "too_close_to_tell": 1}, "mean_difference": 0.01, "mean_absolute_difference_as_percent_of_the_mean_size": 2.8, "mean_absolute_difference_in_changes_between_members_as_percent_of_their_mean_size": 6.5}}}]}